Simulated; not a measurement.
{"formula": "Mn3Cr3Te2O16", "space_group": "P1", "property": "effective masses", "method": {"name": "r²SCAN+U without spin–orbit coupling or phonons, as the bare bands' conductivity masses, averaged over each edge's carriers at 300 K", "program": "The DFT code and BoltzTraP2 26.3.1", "known_error": "We have no test on magnets, whose masses depend strongly on the functional and the U."}, "notes": ["A carrier's mass is the harmonic mean over directions.", "The distance to the next band is the least at one k-point, among the states within 0.1 eV of the edge.", "A density-of-states mass is that of one band with both spins which would hold as many carriers.", "Spin–orbit coupling on its heavy atoms can change the masses markedly.", "The moments are held in their order, which a real crystal may have lost at 300 K. Another order, even of nearly the same energy, can halve or double a heavy mass.", "Values are capped at 50 mₑ. A heavier mass is only rough, and the interpolation's noise can make it far too light.", "These masses can depend strongly on the U, and with the same U two codes differed by a quarter in one of our tests. Real carriers in such a crystal may hop as small polarons, which are left out.", "Coordinates of k are in the reciprocal axes of the conventional cell.", "The remaining notes are on the crystal's structure and ground state.", "In our tests on oxides, the gap in r²SCAN with a U missed measured ones by 0.5 eV on average, and was about as often too wide as too narrow.", "r²SCAN+U can choose the wrong magnetic order, or give one to a crystal that really has none."], "caution": "Some of these results are doubtful; see the notes after them.", "values": {"electron_mass_mₑ": 2.1, "electron_masses_by_direction_mₑ": {"at 5° from [10−1]": 1.4, "at 31° from [1−10]": 1.7, "at 23° from b": 10}, "electron_density_of_states_mass_mₑ": 2.1, "effective_density_of_conduction_states_at_300_K_per_cm3": 7.5e+19, "conduction_bottom_at": "zone-boundary point k = (0.5, 0, 0)", "distance_to_the_next_conduction_band_of_its_spin_eV": 0.26, "distance_to_the_conduction_bottom_of_the_other_spin_eV": 1.23, "hole_mass_mₑ": 1.9, "hole_masses_by_direction_mₑ": {"along [110]": 0.91, "along [1−10]": 2.0, "along c": "over 50"}, "hole_density_of_states_mass_mₑ": 2.0, "effective_density_of_valence_states_at_300_K_per_cm3": 7.3e+19, "valence_top_at": "zone-boundary point k = (0.5, 0.5, 0)", "distance_to_the_next_valence_band_of_its_spin_eV": 0.37, "distance_to_the_valence_top_of_the_other_spin_eV": 1.75}, "structure": {"cell": {"a": 5.828, "b": 5.858, "c": 9.082, "alpha": 88.86, "beta": 89.89, "gamma": 60.43}, "sites": [["Mn", "1a", 0, 0, 0], ["Mn", "1a", 0.1568, 0.6682, 0.5035], ["Mn", "1a", 0.657, 0.1718, 0.4988], ["Cr", "1a", 0.0016, 0.4916, 0.9994], ["Cr", "1a", 0.4961, 0.9985, 0.0008], ["Cr", "1a", 0.6537, 0.6654, 0.4997], ["Te", "1a", 0.1589, 0.1718, 0.7246], ["Te", "1a", 0.5023, 0.4931, 0.2221], ["O", "1a", 0.1623, 0.1547, 0.1027], ["O", "1a", 0.1788, 0.6562, 0.1114], ["O", "1a", 0.3024, 0.8744, 0.8697], ["O", "1a", 0.3099, 0.3093, 0.8653], ["O", "1a", 0.3535, 0.7803, 0.3611], ["O", "1a", 0.3753, 0.3198, 0.3594], ["O", "1a", 0.4787, 0.0088, 0.6104], ["O", "1a", 0.488, 0.488, 0.5997], ["O", "1a", 0.6681, 0.6545, 0.1164], ["O", "1a", 0.6695, 0.1724, 0.1111], ["O", "1a", 0.7909, 0.3469, 0.3746], ["O", "1a", 0.8274, 0.8435, 0.4088], ["O", "1a", 0.8356, 0.8378, 0.9056], ["O", "1a", 0.8702, 0.3054, 0.8723], ["O", "1a", 0.9877, 0.0235, 0.616], ["O", "1a", 0.9915, 0.4963, 0.6183]], "relaxed_in": "r²SCAN+U (U = 1.7 eV on Mn and 1 eV on Cr)", "starting_structure": "a calculated one from the Alexandria database"}, "ground_state": {"method": "r²SCAN+U", "program": "dft", "energy_above_hull_meV_per_atom": 100, "magnetic_order": "ferromagnetic"}, "notes_on_the_results": {"notes": ["Holes, whose edge lies at the zone-boundary point k = (0.5, 0.5, 0): 0.91 mₑ along [110], 2.02 along [1−10] and 1800 along c, with a harmonic mean of 1.89. Their density-of-states mass, that of one band with both spins which would hold as many carriers as all their valleys do, is 2.04 mₑ. At the edge's own wavevector, the next band of its spin lies 0.54 eV lower. Among the states within 0.1 eV of the edge, that vertical distance falls to about 0.37 eV. The other spin's edge lies about 1.75 eV lower.", "HSE06 puts the valence top at zone-boundary point k = (0.5, 0.5, 0.5), so the holes' masses may differ from these.", "The gap of these bands, 0.32 eV, is well under HSE06's, 1.46, but HSE06 can overstate the gaps of such compounds, so either may be the nearer.", "The real crystal may be a metal, without these band edges.", "The remaining notes are on the crystal's structure and ground state.", "The crystal's relaxation began in space group Cm with 24 atoms in the primitive cell, and didn't keep that symmetry."]}, "run_times": {"this_property": ["r²SCAN+U single point with band energies, 5 runs (24 atoms, 384 k-points, spin-polarised): from 2.6 min (bands at 286 k-points) to 4.4 min (bands at 320 k-points) on 16 vCPUs (AMD EPYC), summing to 17 min.", "BoltzTraP2, band interpolation and Boltzmann transport (24 atoms, 5 bands, 611 irreducible k-points): 6 s on 4 vCPUs (AMD EPYC).", "Together these used 4.5 vCPU-hours."]}}